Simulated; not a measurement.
{"formula": "Ba2PdPt4Ga3", "space_group": "P-4m2", "property": "electric field gradients and quadrupole couplings", "method": {"name": "r²SCAN", "program": "our DFT code", "known_error": "These runs use's own PAW data, which differ from the ground state's."}, "notes": ["The gradients are for atoms at rest. Vzz is the tensor's principal value of largest size. A coupling is the size of eQVzz/h, for the isotope's tabulated quadrupole moment Q (Stone, IAEA, INDC(NDS)-0833, 2021). A site's number counts its element's sites in the structure's order.", "Spin–orbit coupling is left out, which can move the gradients at and beside Pt. In our tests it moved some heavy elements' by next to nothing, and Bi's in Bi₂Se₃ by over half."], "caution": "Some of these results are doubtful; see the notes after them.", "values": {"sites": {"Ba": {"Vzz_1e21_V_per_m2": -0.84, "asymmetry": 0.46, "isotope": "137Ba", "quadrupole_coupling_size_MHz": 4.78, "highest_NQR_line_MHz": 2.48}, "Pd": {"Vzz_1e21_V_per_m2": -0.96, "asymmetry": 0.0, "isotope": "105Pd", "quadrupole_coupling_size_MHz": 15.3, "highest_NQR_line_MHz": 4.6}, "Pt1": {"Vzz_1e21_V_per_m2": 20.9, "asymmetry": 0.0, "Vzz_axis": "along c"}, "Pt2": {"Vzz_1e21_V_per_m2": 22.6, "asymmetry": 0.0, "Vzz_axis": "along c"}, "Pt3": {"Vzz_1e21_V_per_m2": -20.7, "asymmetry": 0.85, "Vzz_axis": "along c (towards a neighbouring Ga)"}, "Ga1": {"Vzz_1e21_V_per_m2": 1.11, "asymmetry": 0.0, "isotope": "69Ga", "quadrupole_coupling_size_MHz": 4.58, "highest_NQR_line_MHz": 2.29}, "Ga2": {"Vzz_1e21_V_per_m2": -5.43, "asymmetry": 0.05, "isotope": "69Ga", "quadrupole_coupling_size_MHz": 22.4, "highest_NQR_line_MHz": 11.2}}}, "structure": {"cell": {"a": 4.442, "c": 10.582}, "sites": [["Ba", "2g", 0, 0.5, 0.2466], ["Pd", "1a", 0, 0, 0], ["Pt", "1c", 0.5, 0.5, 0.5], ["Pt", "1d", 0, 0, 0.5], ["Pt", "2g", 0, 0.5, 0.8557], ["Ga", "1b", 0.5, 0.5, 0], ["Ga", "2g", 0, 0.5, 0.6171]], "relaxed_in": "r²SCAN", "starting_structure": "a calculated one from the Alexandria database"}, "ground_state": {"method": "r²SCAN", "program": "our DFT code", "energy_above_hull_meV_per_atom": 95, "magnetic_order": "none"}, "notes_on_the_results": {"notes": ["By Löwdin's projections in our DFT code, Pt1's d orbitals hold 9.05 electrons, and dxy + dx²−y² − (dxz + dyz)/2 − dz² is −0.10, with z along the axis of Vzz; Pt2's d orbitals hold 9.06 electrons, and dxy + dx²−y² − (dxz + dyz)/2 − dz² is −0.11, with z along the axis of Vzz; Pt3's d orbitals hold 9.09 electrons, and dxy + dx²−y² − (dxz + dyz)/2 − dz² is +0.06, with z along the axis of Vzz. These counts move charge from anions to cations, so they compare only between sites with like neighbours, and to about 0.03 electron. A positive imbalance makes Vzz more positive, but uneven p orbitals, which aren't counted, often outweigh it.", "The gradient at Pd, Pt1, Pt2 and Pt3 is what is left of large parts that cancel. In our repeats of gradients over 0.3 × 10²¹ V/m² that passed our other checks, our DFT code's and VASP's sizes differed by over a quarter at 3 of 36 sites of Pd.", "At Ba, Pd, Ga1 and Ga2, a coarser mesh of k-points may change the gradient by up to a quarter, or by 0.04 × 10²¹ V/m² where it is small.", "We haven't compared a gradient at Pt1, Pt2 and Pt3 with measurement, so the known error doesn't cover it.", "Where the asymmetry is near 1, Vzz's sign and axis say little."]}, "run_times": {"this_property": ["Our DFT code, r²SCAN single point with electric field gradients (10 atoms, 1,960 k-points): 4.9 min on 4 vCPUs (Intel Xeon).", "Our DFT code, r²SCAN single point with electric field gradients on a coarser k-mesh as a check (10 atoms, 864 k-points): 1.8 min on 4 vCPUs (Intel Xeon).", "Our DFT code, r²SCAN single point (10 atoms, 432 k-points): 65 s on 4 vCPUs (Intel Xeon).", "Together these used 31 vCPU-minutes."]}}